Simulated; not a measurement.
{"formula": "Y2Ni17", "space_group": "R-3m", "property": "Bader charges", "method": {"name": "r²SCAN, with Bader's analysis of the density", "program": "our DFT code", "known_error": "In our tests on over 100 crystals, our DFT code's and VASP's mean charges of an element differed by 0.01 e in the median, and by about 0.3 e at most, in perchlorates, where our DFT code's match a calculation with all the electrons."}, "notes": ["Sites are numbered by element in the order of the structure's list, and are given only where an element's atoms differ by 0.05 e or more.", "A Bader charge is not an oxidation state: in a salt it's usually smaller, and in an alloy it also counts how the atoms share the space.", "Our own script averages the atoms' charges, and gives any maximum of the density on a bond between two like atoms of a non-metal or metalloid to those atoms.", "Electrons between the atoms, as in an electride, count as an atom's unless the density has a maximum there.", "The remaining notes are on the crystal's structure and ground state.", "r²SCAN can give a metal moments that are too large, or that the real one lacks, and can choose the wrong order."], "structure": {"cell": {"a": 8.222, "c": 11.936}, "sites": [["Y", "6c", 0, 0, 0.3404], ["Ni", "6c", 0, 0, 0.0984], ["Ni", "9d", 0.5, 0, 0.5], ["Ni", "18f", 0.2913, 0, 0], ["Ni", "18h", 0.1662, 0.8338, 0.1786]], "relaxed_in": "r²SCAN", "starting_structure": "a calculated one from the Alexandria database"}, "values": {"mean_charges_e": {"Y": 1.77, "Ni": -0.21}, "charges_of_unlike_sites_e": {"Ni1": -0.05, "Ni2": -0.2, "Ni3": -0.2, "Ni4": -0.27}, "mean_basin_volumes_Å3": {"Y": 13.9, "Ni": 12.1}}, "ground_state": {"method": "r²SCAN", "program": "our DFT code", "energy_above_hull_meV_per_atom": 16, "magnetic_order": "ferromagnetic"}, "run_times": {"this_property": ["Our DFT code, r²SCAN single point with Bader charges (19 atoms, 500 k-points, spin-polarised): 63 s on 16 vCPUs (AMD EPYC)."]}}